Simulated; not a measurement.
{"formula": "K2BaNp2S7", "space_group": "I4/mmm", "property": "electric field gradients and quadrupole couplings", "method": {"name": "r²SCAN+rVV10", "program": "dft", "known_error": "In our tests on 74 crystals, none a known magnet or with a U, 83 quadrupole couplings lay typically 10% from the measured ones, but small ones can be far off, and in four salts with nearly degenerate d orbitals Fe's Mössbauer splittings were mostly 1.6 to 3 times too large."}, "notes": ["The gradients are for atoms at rest. Vzz is the tensor's principal value of largest size. A coupling is the size of eQVzz/h, for the isotope's tabulated quadrupole moment Q (Stone, IAEA, INDC(NDS)-0833, 2021). A site's number counts its element's sites in the structure's order.", "Spin–orbit coupling is left out, which can move the gradients at and beside Np. In our tests it moved some heavy elements' by next to nothing, and Bi's in Bi₂Se₃ by over half.", "The remaining notes are on the crystal's structure and ground state.", "A partly filled 5f shell has several states in r²SCAN, and a calculation can end in one that is up to 0.1 eV per atom above the lowest, with another gap and another ranking of the magnetic orders.", "The ground state's moments on neptunium are the spins alone, without the orbital moments that spin–orbit coupling brings. The real moments on neptunium, and their order, may be quite different, or they may vanish.", "r²SCAN puts the filled 5f levels of neptunium too high and the empty ones too low, so the real gap may be much wider than r²SCAN's.", "r²SCAN+rVV10 can choose the wrong magnetic order, or give one to a crystal that really has none."], "caution": "The crystal's structure or ground state is in some doubt; see the notes after the results.", "structure": {"cell": {"a": 5.199, "c": 25.598}, "sites": [["K", "4e", 0, 0, 0.1811], ["Ba", "2a", 0, 0, 0], ["Np", "4e", 0, 0, 0.3994], ["S", "2b", 0, 0, 0.5], ["S", "4e", 0, 0, 0.3046], ["S", "8g", 0, 0.5, 0.0911]], "relaxed_in": "r²SCAN+rVV10", "starting_structure": "a calculated one from the Alexandria database"}, "values": {"sites": {"K": {"Vzz_1e21_V_per_m2": -0.61, "asymmetry": 0.08, "Vzz_axis": "along c (towards a neighbouring S)", "isotope": "39K", "quadrupole_coupling_size_MHz": 0.896, "highest_NQR_line_MHz": 0.449}, "Ba": {"Vzz_1e21_V_per_m2": -1.31, "asymmetry": 0.3, "isotope": "137Ba", "quadrupole_coupling_size_MHz": 7.47, "highest_NQR_line_MHz": 3.79}, "Np": {"Vzz_1e21_V_per_m2": null}, "S1": {"Vzz_1e21_V_per_m2": 3.81, "asymmetry": 0.01, "isotope": "33S", "quadrupole_coupling_size_MHz": 6.4, "highest_NQR_line_MHz": 3.2}, "S2": {"Vzz_1e21_V_per_m2": -1.66, "asymmetry": 0.17, "isotope": "33S", "quadrupole_coupling_size_MHz": 2.79, "highest_NQR_line_MHz": 1.4}, "S3": {"Vzz_1e21_V_per_m2": 1.42, "asymmetry": 0.36, "isotope": "33S", "quadrupole_coupling_size_MHz": 2.38, "highest_NQR_line_MHz": 1.22}}}, "ground_state": {"method": "r²SCAN+rVV10", "program": "dft", "energy_above_hull_meV_per_atom": 133, "magnetic_order": "antiferromagnetic", "kind_of_order_is_decided_in_this_method": false}, "notes_on_the_results": {"notes": ["In 10²¹ V/m², Vzz comes out as +11.7 (asymmetry 0.01) at Np. That isn't given as a value, since the f shell may be partly filled, and this calculation can't be relied on for which of its orbitals are filled.", "The gradients are those of the magnetic state, whose order, uneven filling of the orbitals or slight distortion can give a site a gradient or an asymmetry that the structure's symmetry forbids. Where it makes a site's atoms differ, the largest is given. Vzz runs from −1.02 to +1.42 at S3. An NQR line leaves out the hyperfine field of that order, which would split it.", "The remaining notes are on the crystal's structure and ground state.", "The magnetic order is undecided, since the states that were compared may fill their orbitals differently.", "A distortion to a lower symmetry strains the crystal by up to 0.6% and shifts atoms by up to 0.03 Å, which is averaged out in the structure that is given."]}, "run_times": {"this_property": ["r²SCAN+rVV10 single point with electric field gradients (24 atoms, 60 k-points, spin-polarised): 3.7 min on 16 vCPUs (Intel Xeon)."]}}